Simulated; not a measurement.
{"material": "amorphous Sc₀.₉Y₀.₁O₁.₅ on GaN", "family": "amorphous insulators on GaN and silicon carbide", "design": {"channel": "GaN", "host": "Sc", "guest": "Y", "share": 0.1, "nitrogen": 0}, "what": "one periodic stack of amorphous Sc₀.₉Y₀.₁O₁.₅ and GaN(0001), with two interfaces", "formula": "Ga120Sc40Y4H18N120O75", "method": "Quenched from the melt with the learned potential PET-MAD, and partly relaxed in r²SCAN with the channel's inner planes held. The barriers use this stack's line-up, HSE06 edges for the channel, and dielectric-dependent PBE0 edges for the vibrating glass. The channel is two mirrored halves, whose backs are capped with hydrogen and face each other across a gap.", "check_against_measurements": {"summary": "Barriers for holes were compared with 18 photoemission values from three groups, mostly of simple oxides on GaN. A change of insulator within one group's values was 0.63 eV off, against 1.03 eV for predicting no change, but among the metal oxides alone it was hardly better than predicting no change. Barriers for electrons failed the same check (1.6 eV off, no better than no change), and oxynitrides, the interface's own dipole and the other properties are unchecked.", "properties": {"barrier for holes": {"bar": "missed, with an error in a change of 0.63 eV, where 0.5 was allowed and predicting no change gives 1.03", "least_change_taken_as_resolved": "0.65 eV"}}, "failed": {"barrier for electrons": "an error in a change of 1.63 eV, against a bar of 0.50 and 1.60 for predicting no change"}}, "known_limit": "Against 12 measured cases on GaN and SiC, ten of this method's conduction edges were within about 0.8 eV, as often high as low. MgO's was about 3 eV too low, and that of an oxide of Al and Ti 1.5 eV too high. So a change in the barrier for electrons between insulators was no better than predicting none.", "caveats": ["By our own rule, a cell is partly crystallised if its cations' strongest Bragg peak is over half a perfect crystal's. Glassy ones have 0.15 to 0.4 of it, and some lie between.", "The hybrid's gaps of these glasses can miss those of real films by about 2 eV either way. Silica's is 9.9 eV against a measured 8.9 (Afanas'ev and Stesmans, 2000), and MgO's barriers on GaN are 2.3 eV for holes and 0.1 for electrons, against a measured 1.2 and 2.8 (Supardan and colleagues, 2019)."], "quench_ps": 13.8, "partly_crystallised": false, "strongest_bragg_peak_of_the_cations": 0.418, "barriers_ev": {"electrons": 1.703, "holes": 1.102}, "r2scan_gap_at_one_k_point_ev": 2.182, "largest_force_left_ev_angstrom": 0.051, "structure_from_learned_potential": {"lattice_angstrom": [[9.567, 5.524, 0.0], [-9.567, 5.524, 0.0], [0.0, 0.0, 46.669]], "sites_fractional": [["Ga", 0.9992, 0.5009, 0.6012], ["Ga", 0.1675, 0.8323, 0.6015], ["Ga", 0.0019, 0.9998, 0.6012], ["Ga", 0.1673, 0.3353, 0.6008], ["Ga", 0.3383, 0.6689, 0.6019], ["Ga", 0.3329, 0.1663, 0.6012], ["Ga", 0.4993, 0.5018, 0.6037], ["Ga", 0.6661, 0.8328, 0.6012], ["Ga", 0.501, 0.0022, 0.6009], ["Ga", 0.6666, 0.3349, 0.6013], ["Ga", 0.8332, 0.6662, 0.6013], ["Ga", 0.834, 0.1679, 0.602], ["N", 0.1696, 0.6671, 0.588], ["N", 0.3329, 0.9989, 0.5874], ["N", 0.1664, 0.1668, 0.5878], ["N", 0.3353, 0.501, 0.5877], ["N", 0.5021, 0.8356, 0.5876], ["N", 0.4984, 0.3352, 0.5882], ["N", 0.6666, 0.6667, 0.5881], ["N", 0.8345, 0.9994, 0.5881], ["N", 0.6687, 0.1694, 0.5875], ["N", 0.833, 0.5009, 0.5875], ["N", 0.0002, 0.8328, 0.5877], ["N", 0.9989, 0.3342, 0.5876], ["Ga", 0.1674, 0.6668, 0.5459], ["Ga", 0.3333, 0.9997, 0.5457], ["Ga", 0.1667, 0.1667, 0.5457], ["Ga", 0.3342, 0.5003, 0.5459], ["Ga", 0.5002, 0.8335, 0.5457], ["Ga", 0.4997, 0.3341, 0.5461], ["Ga", 0.6663, 0.6663, 0.546], ["Ga", 0.8335, 1.0, 0.5459], ["Ga", 0.6673, 0.1673, 0.5458], ["Ga", 0.8333, 0.5, 0.5456], ["Ga", 1.0, 0.8332, 0.5457], ["Ga", 0.9996, 0.3333, 0.5458], ["N", 0.0, 0.5, 0.5318], ["N", 0.1667, 0.8333, 0.5318], ["N", 0.0, 0.0, 0.5318], ["N", 0.1667, 0.3333, 0.5318], ["N", 0.3333, 0.6667, 0.5318], ["N", 0.3333, 0.1667, 0.5318], ["N", 0.5, 0.5, 0.5318], ["N", 0.6667, 0.8333, 0.5318], ["N", 0.5, 0.0, 0.5318], ["N", 0.6667, 0.3333, 0.5318], ["N", 0.8333, 0.6667, 0.5318], ["N", 0.8333, 0.1667, 0.5318], ["Ga", 0.0, 0.5, 0.4899], ["Ga", 0.1667, 0.8333, 0.4899], ["Ga", 0.0, 0.0, 0.4899], ["Ga", 0.1667, 0.3333, 0.4899], ["Ga", 0.3333, 0.6667, 0.4899], ["Ga", 0.3333, 0.1667, 0.4899], ["Ga", 0.5, 0.5, 0.4899], ["Ga", 0.6667, 0.8333, 0.4899], ["Ga", 0.5, 0.0, 0.4899], ["Ga", 0.6667, 0.3333, 0.4899], ["Ga", 0.8333, 0.6667, 0.4899], ["Ga", 0.8333, 0.1667, 0.4899], ["N", 0.1667, 0.6667, 0.4762], ["N", 0.3333, 1.0, 0.4762], ["N", 0.1667, 0.1667, 0.4762], ["N", 0.3333, 0.5, 0.4762], ["N", 0.5, 0.8333, 0.4762], ["N", 0.5, 0.3333, 0.4762], ["N", 0.6667, 0.6667, 0.4762], ["N", 0.8333, 1.0, 0.4762], ["N", 0.6667, 0.1667, 0.4762], ["N", 0.8333, 0.5, 0.4762], ["N", 0.0, 0.8333, 0.4762], ["N", 1.0, 0.3333, 0.4762], ["Ga", 0.1667, 0.6667, 0.4343], ["Ga", 0.3333, 1.0, 0.4343], ["Ga", 0.1667, 0.1667, 0.4343], ["Ga", 0.3333, 0.5, 0.4343], ["Ga", 0.5, 0.8333, 0.4343], ["Ga", 0.5, 0.3333, 0.4343], ["Ga", 0.6667, 0.6667, 0.4343], ["Ga", 0.8333, 1.0, 0.4343], ["Ga", 0.6667, 0.1667, 0.4343], ["Ga", 0.8333, 0.5, 0.4343], ["Ga", 0.0, 0.8333, 0.4343], ["Ga", 1.0, 0.3333, 0.4343], ["N", 0.0, 0.5, 0.4205], ["N", 0.1667, 0.8333, 0.4205], ["N", 0.0, 0.0, 0.4205], ["N", 0.1667, 0.3333, 0.4205], ["N", 0.3333, 0.6667, 0.4205], ["N", 0.3333, 0.1667, 0.4205], ["N", 0.5, 0.5, 0.4205], ["N", 0.6667, 0.8333, 0.4205], ["N", 0.5, 0.0, 0.4205], ["N", 0.6667, 0.3333, 0.4205], ["N", 0.8333, 0.6667, 0.4205], ["N", 0.8333, 0.1667, 0.4205], ["Ga", 0.0, 0.5, 0.3786], ["Ga", 0.1667, 0.8333, 0.3786], ["Ga", 0.0, 0.0, 0.3786], ["Ga", 0.1667, 0.3333, 0.3786], ["Ga", 0.3333, 0.6667, 0.3786], ["Ga", 0.3333, 0.1667, 0.3786], ["Ga", 0.5, 0.5, 0.3786], ["Ga", 0.6667, 0.8333, 0.3786], ["Ga", 0.5, 0.0, 0.3786], ["Ga", 0.6667, 0.3333, 0.3786], ["Ga", 0.8333, 0.6667, 0.3786], ["Ga", 0.8333, 0.1667, 0.3786], ["N", 0.1667, 0.6667, 0.3649], ["N", 0.3333, 1.0, 0.3649], ["N", 0.1667, 0.1667, 0.3649], ["N", 0.3333, 0.5, 0.3649], ["N", 0.5, 0.8333, 0.3649], ["N", 0.5, 0.3333, 0.3649], ["N", 0.6667, 0.6667, 0.3649], ["N", 0.8333, 1.0, 0.3649], ["N", 0.6667, 0.1667, 0.3649], ["N", 0.8333, 0.5, 0.3649], ["N", 0.0, 0.8333, 0.3649], ["N", 1.0, 0.3333, 0.3649], ["H", 0.3333, 1.0, 0.343], ["H", 0.1667, 0.1667, 0.343], ["H", 0.3333, 0.5, 0.343], ["H", 0.5, 0.8333, 0.343], ["H", 0.6667, 0.6667, 0.343], ["H", 0.6667, 0.1667, 0.343], ["H", 0.8333, 0.5, 0.343], ["H", 0.0, 0.8333, 0.343], ["H", 1.0, 0.3333, 0.343], ["Ga", 0.0013, 0.4972, 0.0009], ["Ga", 0.1664, 0.8298, 0.0028], ["Ga", 0.0015, 0.9986, 0.9999], ["Ga", 0.1683, 0.3305, 0.9995], ["Ga", 0.3342, 0.662, 0.0009], ["Ga", 0.3344, 0.166, 0.9994], ["Ga", 0.5013, 0.4984, 0.9988], ["Ga", 0.6689, 0.8306, 0.9991], ["Ga", 0.5017, 0.999, 0.0012], ["Ga", 0.6679, 0.3324, 0.0008], ["Ga", 0.8333, 0.664, 0.0003], ["Ga", 0.8353, 0.1642, 0.0005], ["N", 0.1678, 0.6625, 0.0147], ["N", 0.3346, 0.0003, 0.0141], ["N", 0.1669, 0.1641, 0.0136], ["N", 0.3349, 0.496, 0.0135], ["N", 0.5025, 0.8311, 0.0135], ["N", 0.501, 0.3329, 0.0135], ["N", 0.6663, 0.6635, 0.0135], ["N", 0.8344, 0.9974, 0.0136], ["N", 0.669, 0.1658, 0.0139], ["N", 0.8344, 0.4987, 0.0142], ["N", 0.9988, 0.8316, 0.014], ["N", 0.0019, 0.3302, 0.014], ["Ga", 0.1668, 0.6656, 0.0562], ["Ga", 0.3339, 0.0009, 0.0559], ["Ga", 0.1667, 0.1664, 0.0554], ["Ga", 0.3337, 0.4991, 0.0555], ["Ga", 0.5008, 0.833, 0.0555], ["Ga", 0.5, 0.3336, 0.0554], ["Ga", 0.6663, 0.6661, 0.0553], ["Ga", 0.8335, 0.9995, 0.0555], ["Ga", 0.6674, 0.1668, 0.0558], ["Ga", 0.8336, 0.5, 0.0558], ["Ga", 0.9993, 0.8333, 0.0559], ["Ga", 0.0005, 0.3328, 0.0556], ["N", 0.0, 0.5, 0.0694], ["N", 0.1667, 0.8333, 0.0694], ["N", 0.0, 0.0, 0.0694], ["N", 0.1667, 0.3333, 0.0694], ["N", 0.3333, 0.6667, 0.0694], ["N", 0.3333, 0.1667, 0.0694], ["N", 0.5, 0.5, 0.0694], ["N", 0.6667, 0.8333, 0.0694], ["N", 0.5, 0.0, 0.0694], ["N", 0.6667, 0.3333, 0.0694], ["N", 0.8333, 0.6667, 0.0694], ["N", 0.8333, 0.1667, 0.0694], ["Ga", 0.0, 0.5, 0.1113], ["Ga", 0.1667, 0.8333, 0.1113], ["Ga", 0.0, 0.0, 0.1113], ["Ga", 0.1667, 0.3333, 0.1113], ["Ga", 0.3333, 0.6667, 0.1113], ["Ga", 0.3333, 0.1667, 0.1113], ["Ga", 0.5, 0.5, 0.1113], ["Ga", 0.6667, 0.8333, 0.1113], ["Ga", 0.5, 0.0, 0.1113], ["Ga", 0.6667, 0.3333, 0.1113], ["Ga", 0.8333, 0.6667, 0.1113], ["Ga", 0.8333, 0.1667, 0.1113], ["N", 0.1667, 0.6667, 0.125], ["N", 0.3333, 1.0, 0.125], ["N", 0.1667, 0.1667, 0.125], ["N", 0.3333, 0.5, 0.125], ["N", 0.5, 0.8333, 0.125], ["N", 0.5, 0.3333, 0.125], ["N", 0.6667, 0.6667, 0.125], ["N", 0.8333, 1.0, 0.125], ["N", 0.6667, 0.1667, 0.125], ["N", 0.8333, 0.5, 0.125], ["N", 0.0, 0.8333, 0.125], ["N", 1.0, 0.3333, 0.125], ["Ga", 0.1667, 0.6667, 0.167], ["Ga", 0.3333, 1.0, 0.167], ["Ga", 0.1667, 0.1667, 0.167], ["Ga", 0.3333, 0.5, 0.167], ["Ga", 0.5, 0.8333, 0.167], ["Ga", 0.5, 0.3333, 0.167], ["Ga", 0.6667, 0.6667, 0.167], ["Ga", 0.8333, 1.0, 0.167], ["Ga", 0.6667, 0.1667, 0.167], ["Ga", 0.8333, 0.5, 0.167], ["Ga", 0.0, 0.8333, 0.167], ["Ga", 1.0, 0.3333, 0.167], ["N", 0.0, 0.5, 0.1807], ["N", 0.1667, 0.8333, 0.1807], ["N", 0.0, 0.0, 0.1807], ["N", 0.1667, 0.3333, 0.1807], ["N", 0.3333, 0.6667, 0.1807], ["N", 0.3333, 0.1667, 0.1807], ["N", 0.5, 0.5, 0.1807], ["N", 0.6667, 0.8333, 0.1807], ["N", 0.5, 0.0, 0.1807], ["N", 0.6667, 0.3333, 0.1807], ["N", 0.8333, 0.6667, 0.1807], ["N", 0.8333, 0.1667, 0.1807], ["Ga", 0.0, 0.5, 0.2226], ["Ga", 0.1667, 0.8333, 0.2226], ["Ga", 0.0, 0.0, 0.2226], ["Ga", 0.1667, 0.3333, 0.2226], ["Ga", 0.3333, 0.6667, 0.2226], ["Ga", 0.3333, 0.1667, 0.2226], ["Ga", 0.5, 0.5, 0.2226], ["Ga", 0.6667, 0.8333, 0.2226], ["Ga", 0.5, 0.0, 0.2226], ["Ga", 0.6667, 0.3333, 0.2226], ["Ga", 0.8333, 0.6667, 0.2226], ["Ga", 0.8333, 0.1667, 0.2226], ["N", 0.1667, 0.6667, 0.2363], ["N", 0.3333, 1.0, 0.2363], ["N", 0.1667, 0.1667, 0.2363], ["N", 0.3333, 0.5, 0.2363], ["N", 0.5, 0.8333, 0.2363], ["N", 0.5, 0.3333, 0.2363], ["N", 0.6667, 0.6667, 0.2363], ["N", 0.8333, 1.0, 0.2363], ["N", 0.6667, 0.1667, 0.2363], ["N", 0.8333, 0.5, 0.2363], ["N", 0.0, 0.8333, 0.2363], ["N", 1.0, 0.3333, 0.2363], ["H", 0.3333, 1.0, 0.2582], ["H", 0.1667, 0.1667, 0.2582], ["H", 0.3333, 0.5, 0.2582], ["H", 0.5, 0.8333, 0.2582], ["H", 0.6667, 0.6667, 0.2582], ["H", 0.6667, 0.1667, 0.2582], ["H", 0.8333, 0.5, 0.2582], ["H", 0.0, 0.8333, 0.2582], ["H", 1.0, 0.3333, 0.2582], ["O", 0.8327, 0.6672, 0.6419], ["O", 0.8262, 0.5215, 0.6922], ["O", 0.9923, 0.6565, 0.9128], ["O", 0.0287, 0.0714, 0.8081], ["O", 0.9922, 0.8213, 0.6918], ["O", 0.6555, 0.1523, 0.6899], ["O", 0.5072, 0.8389, 0.695], ["O", 0.536, 0.1989, 0.9117], ["O", 0.6831, 0.0137, 0.9126], ["Sc", 0.1652, 0.3522, 0.8743], ["Sc", 0.0045, 0.3312, 0.9378], ["O", 0.2256, 0.0569, 0.7492], ["Sc", 0.5136, 0.0098, 0.7195], ["O", 0.3036, 0.7943, 0.9039], ["O", 0.6987, 0.8293, 0.9601], ["Sc", 0.6744, 0.3441, 0.881], ["O", 0.327, 0.5401, 0.6987], ["Sc", 0.5473, 0.113, 0.8341], ["Sc", 0.4973, 0.6697, 0.6696], ["O", 0.0033, 0.5194, 0.6408], ["O", 0.1895, 0.2776, 0.772], ["O", 0.1621, 0.8559, 0.7836], ["Sc", 0.9213, 0.4204, 0.8349], ["Sc", 0.13, 0.6237, 0.8884], ["Sc", 0.3268, 0.2092, 0.8379], ["O", 0.9963, 0.1671, 0.9121], ["O", 0.8417, 0.5135, 0.8628], ["O", 0.6785, 0.4947, 0.9126], ["O", 0.3367, 0.1912, 0.9604], ["Sc", 0.8401, 0.4948, 0.9381], ["O", 0.7567, 0.9547, 0.8642], ["Sc", 0.1018, 0.2821, 0.8084], ["O", 0.9504, 0.643, 0.7455], ["Y", 0.1389, 0.8382, 0.7331], ["Sc", 0.0594, 0.7729, 0.818], ["O", 0.5159, 0.6796, 0.9092], ["O", 0.9368, 0.1351, 0.7489], ["O", 0.8301, 0.3192, 0.9132], ["Sc", 0.8978, 0.6998, 0.8771], ["O", 0.835, 0.1548, 0.9604], ["O", 0.1682, 0.542, 0.7493], ["O", 0.3463, 0.8642, 0.7431], ["Sc", 0.663, 0.003, 0.6627], ["O", 0.3267, 0.1424, 0.6407], ["O", 0.943, 0.322, 0.7981], ["Sc", 0.3088, 0.6897, 0.7197], ["O", 0.3244, 0.3361, 0.9118], ["O", 0.8387, 0.6587, 0.9604], ["O", 0.8535, 0.8173, 0.9118], ["Sc", 0.821, 0.3397, 0.7023], ["O", 0.5165, 0.526, 0.6433], ["Sc", 0.838, 0.9903, 0.9359], ["O", 0.9729, 0.576, 0.8071], ["O", 0.8325, 0.1482, 0.6412], ["Sc", 0.0595, 0.0573, 0.7658], ["O", 0.4981, 0.9964, 0.9615], ["Sc", 0.3461, 0.52, 0.9329], ["Sc", 0.7965, 0.9617, 0.7287], ["Sc", 0.3307, 0.8271, 0.945], ["O", 0.0083, 0.993, 0.6426], ["O", 0.6589, 0.0045, 0.7449], ["O", 0.6642, 0.3296, 0.9609], ["O", 0.3624, 0.0796, 0.8153], ["Sc", 0.2751, 0.9513, 0.8802], ["O", 0.2624, 0.3522, 0.8382], ["Sc", 0.3597, 0.1932, 0.7174], ["O", 0.7468, 0.239, 0.8545], ["O", 0.3352, 0.6618, 0.9612], ["O", 0.1775, 0.1961, 0.7024], ["O", 0.0009, 0.3388, 0.6944], ["Sc", 0.6493, 0.4888, 0.6663], ["O", 0.0098, 0.9989, 0.9592], ["Sc", 0.4952, 0.3291, 0.9344], ["O", 0.1686, 0.3319, 0.9596], ["Sc", 0.3758, 0.0244, 0.775], ["O", 0.9813, 0.472, 0.9619], ["O", 0.1648, 0.817, 0.9637], ["O", 0.5179, 0.3254, 0.691], ["Y", 0.1428, 0.3436, 0.7305], ["O", 0.176, 0.0617, 0.8613], ["Sc", 0.9676, 0.002, 0.8476], ["O", 0.1491, 0.8269, 0.6413], ["Sc", 0.0226, 0.8301, 0.9378], ["O", 0.5108, 0.2637, 0.855], ["Sc", 0.5652, 0.8623, 0.884], ["O", 0.8347, 0.3421, 0.7448], ["O", 0.156, 0.679, 0.6954], ["Sc", 0.9986, 0.6632, 0.6656], ["O", 0.9952, 0.2057, 0.8541], ["Sc", 0.7712, 0.1735, 0.77], ["O", 0.6516, 0.3406, 0.6407], ["O", 0.4917, 0.1535, 0.743], ["Sc", 0.8297, 0.8304, 0.663], ["Sc", 0.6529, 0.1541, 0.9373], ["O", 0.1837, 0.9837, 0.9158], ["O", 0.5178, 0.0194, 0.6402], ["Sc", 0.8339, 0.6836, 0.7197], ["Sc", 0.6718, 0.6688, 0.9323], ["O", 0.8264, 0.9886, 0.6872], ["O", 0.8967, 0.8665, 0.7448], ["O", 0.0976, 0.4819, 0.8572], ["O", 0.1215, 0.7727, 0.862], ["Sc", 0.1795, 0.9889, 0.6636], ["O", 0.1568, 0.338, 0.6399], ["O", 0.4688, 0.9574, 0.8635], ["O", 0.3555, 0.6647, 0.6413], ["O", 0.603, 0.1021, 0.7951], ["O", 0.1673, 0.4769, 0.9105], ["Sc", 0.8287, 0.1484, 0.8797], ["Sc", 0.1794, 0.1593, 0.9327], ["Y", 0.016, 0.1738, 0.6677], ["O", 0.5058, 0.5074, 0.9581], ["O", 0.6838, 0.6781, 0.6915], ["O", 0.6646, 0.8313, 0.6423], ["Sc", 0.9892, 0.5099, 0.7668], ["Sc", 0.5037, 0.1735, 0.6623], ["O", 0.9143, 0.8032, 0.8412], ["Y", 0.1707, 0.5126, 0.6638], ["O", 0.334, 0.03, 0.6935]]}, "structure_after_r2scan": {"lattice_angstrom": [[9.567, 5.524, 0.0], [-9.567, 5.524, 0.0], [0.0, 0.0, 46.669]], "sites_fractional": [["Ga", 0.9986, 0.4981, 0.6006], ["Ga", 0.1656, 0.8294, 0.6004], ["Ga", 0.9995, 0.9979, 0.6006], ["Ga", 0.1657, 0.3328, 0.6006], ["Ga", 0.3366, 0.6666, 0.6018], ["Ga", 0.3325, 0.1648, 0.6002], ["Ga", 0.4982, 0.5002, 0.6032], ["Ga", 0.6647, 0.8313, 0.6013], ["Ga", 0.4998, 0.9998, 0.601], ["Ga", 0.665, 0.3326, 0.6012], ["Ga", 0.8314, 0.6641, 0.6008], ["Ga", 0.8318, 0.1655, 0.6022], ["N", 0.1685, 0.6646, 0.5875], ["N", 0.3321, 0.9967, 0.587], ["N", 0.1651, 0.1648, 0.5875], ["N", 0.3338, 0.4989, 0.5876], ["N", 0.5008, 0.8336, 0.5876], ["N", 0.498, 0.3341, 0.5878], ["N", 0.6654, 0.6656, 0.5878], ["N", 0.8326, 0.9979, 0.5879], ["N", 0.667, 0.1674, 0.5875], ["N", 0.832, 0.4987, 0.5874], ["N", 0.9984, 0.8311, 0.5872], ["N", 0.9971, 0.3312, 0.5873], ["Ga", 0.1674, 0.6664, 0.5458], ["Ga", 0.3334, 0.9994, 0.5455], ["Ga", 0.1665, 0.1666, 0.5456], ["Ga", 0.3339, 0.5, 0.546], ["Ga", 0.5, 0.8334, 0.5458], ["Ga", 0.4999, 0.3342, 0.546], ["Ga", 0.6662, 0.6664, 0.546], ["Ga", 0.8331, 0.9998, 0.5459], ["Ga", 0.6671, 0.1671, 0.5459], ["Ga", 0.8331, 0.4997, 0.5456], ["Ga", 0.9996, 0.833, 0.5455], ["Ga", 0.9992, 0.3328, 0.5458], ["N", 0.0, 0.5, 0.5318], ["N", 0.1667, 0.8333, 0.5318], ["N", 0.0, 0.0, 0.5318], ["N", 0.1667, 0.3333, 0.5318], ["N", 0.3333, 0.6667, 0.5318], ["N", 0.3333, 0.1667, 0.5318], ["N", 0.5, 0.5, 0.5318], ["N", 0.6667, 0.8333, 0.5318], ["N", 0.5, 0.0, 0.5318], ["N", 0.6667, 0.3333, 0.5318], ["N", 0.8333, 0.6667, 0.5318], ["N", 0.8333, 0.1667, 0.5318], ["Ga", 0.0, 0.5, 0.4899], ["Ga", 0.1667, 0.8333, 0.4899], ["Ga", 0.0, 0.0, 0.4899], ["Ga", 0.1667, 0.3333, 0.4899], ["Ga", 0.3333, 0.6667, 0.4899], ["Ga", 0.3333, 0.1667, 0.4899], ["Ga", 0.5, 0.5, 0.4899], ["Ga", 0.6667, 0.8333, 0.4899], ["Ga", 0.5, 0.0, 0.4899], ["Ga", 0.6667, 0.3333, 0.4899], ["Ga", 0.8333, 0.6667, 0.4899], ["Ga", 0.8333, 0.1667, 0.4899], ["N", 0.1667, 0.6667, 0.4762], ["N", 0.3333, 1.0, 0.4762], ["N", 0.1667, 0.1667, 0.4762], ["N", 0.3333, 0.5, 0.4762], ["N", 0.5, 0.8333, 0.4762], ["N", 0.5, 0.3333, 0.4762], ["N", 0.6667, 0.6667, 0.4762], ["N", 0.8333, 1.0, 0.4762], ["N", 0.6667, 0.1667, 0.4762], ["N", 0.8333, 0.5, 0.4762], ["N", 0.0, 0.8333, 0.4762], ["N", 1.0, 0.3333, 0.4762], ["Ga", 0.1667, 0.6667, 0.4343], ["Ga", 0.3333, 1.0, 0.4343], ["Ga", 0.1667, 0.1667, 0.4343], ["Ga", 0.3333, 0.5, 0.4343], ["Ga", 0.5, 0.8333, 0.4343], ["Ga", 0.5, 0.3333, 0.4343], ["Ga", 0.6667, 0.6667, 0.4343], ["Ga", 0.8333, 1.0, 0.4343], ["Ga", 0.6667, 0.1667, 0.4343], ["Ga", 0.8333, 0.5, 0.4343], ["Ga", 0.0, 0.8333, 0.4343], ["Ga", 1.0, 0.3333, 0.4343], ["N", 0.0, 0.5, 0.4205], ["N", 0.1667, 0.8333, 0.4205], ["N", 0.0, 0.0, 0.4205], ["N", 0.1667, 0.3333, 0.4205], ["N", 0.3333, 0.6667, 0.4205], ["N", 0.3333, 0.1667, 0.4205], ["N", 0.5, 0.5, 0.4205], ["N", 0.6667, 0.8333, 0.4205], ["N", 0.5, 0.0, 0.4205], ["N", 0.6667, 0.3333, 0.4205], ["N", 0.8333, 0.6667, 0.4205], ["N", 0.8333, 0.1667, 0.4205], ["Ga", 0.0, 0.5, 0.3786], ["Ga", 0.1667, 0.8333, 0.3786], ["Ga", 0.0, 0.0, 0.3786], ["Ga", 0.1667, 0.3333, 0.3786], ["Ga", 0.3333, 0.6667, 0.3786], ["Ga", 0.3333, 0.1667, 0.3786], ["Ga", 0.5, 0.5, 0.3786], ["Ga", 0.6667, 0.8333, 0.3786], ["Ga", 0.5, 0.0, 0.3786], ["Ga", 0.6667, 0.3333, 0.3786], ["Ga", 0.8333, 0.6667, 0.3786], ["Ga", 0.8333, 0.1667, 0.3786], ["N", 0.1667, 0.6667, 0.3649], ["N", 0.3333, 1.0, 0.3649], ["N", 0.1667, 0.1667, 0.3649], ["N", 0.3333, 0.5, 0.3649], ["N", 0.5, 0.8333, 0.3649], ["N", 0.5, 0.3333, 0.3649], ["N", 0.6667, 0.6667, 0.3649], ["N", 0.8333, 1.0, 0.3649], ["N", 0.6667, 0.1667, 0.3649], ["N", 0.8333, 0.5, 0.3649], ["N", 0.0, 0.8333, 0.3649], ["N", 1.0, 0.3333, 0.3649], ["H", 0.3333, 1.0, 0.343], ["H", 0.1667, 0.1667, 0.343], ["H", 0.3333, 0.5, 0.343], ["H", 0.5, 0.8333, 0.343], ["H", 0.6667, 0.6667, 0.343], ["H", 0.6667, 0.1667, 0.343], ["H", 0.8333, 0.5, 0.343], ["H", 0.0, 0.8333, 0.343], ["H", 1.0, 0.3333, 0.343], ["Ga", 0.0013, 0.5012, 0.0009], ["Ga", 0.1657, 0.8336, 0.0021], ["Ga", 0.0016, 0.0026, 0.9999], ["Ga", 0.1684, 0.3346, 0.9992], ["Ga", 0.3338, 0.6658, 0.0008], ["Ga", 0.3343, 0.1699, 0.9987], ["Ga", 0.5007, 0.5018, 0.9986], ["Ga", 0.6683, 0.8347, 0.9999], ["Ga", 0.5011, 0.0024, 0.0008], ["Ga", 0.6671, 0.3367, 0.0005], ["Ga", 0.8332, 0.668, 0.0003], ["Ga", 0.835, 0.1684, 0.0006], ["N", 0.1678, 0.6668, 0.0145], ["N", 0.3341, 0.0037, 0.0137], ["N", 0.1677, 0.1683, 0.0133], ["N", 0.3349, 0.4998, 0.0134], ["N", 0.5015, 0.8348, 0.0136], ["N", 0.5003, 0.3361, 0.0133], ["N", 0.6658, 0.6666, 0.0135], ["N", 0.835, 0.0016, 0.0138], ["N", 0.6682, 0.1696, 0.0136], ["N", 0.8342, 0.5021, 0.0141], ["N", 0.9989, 0.8353, 0.0139], ["N", 0.0022, 0.3342, 0.0138], ["Ga", 0.1668, 0.6663, 0.056], ["Ga", 0.3337, 0.0013, 0.0556], ["Ga", 0.167, 0.167, 0.0552], ["Ga", 0.3337, 0.4996, 0.0553], ["Ga", 0.5005, 0.8335, 0.0555], ["Ga", 0.4998, 0.3339, 0.0552], ["Ga", 0.6662, 0.6662, 0.0553], ["Ga", 0.8337, 0.0001, 0.0555], ["Ga", 0.6671, 0.1673, 0.0556], ["Ga", 0.8334, 0.5003, 0.0557], ["Ga", 0.9994, 0.8337, 0.0558], ["Ga", 0.0007, 0.3334, 0.0555], ["N", 0.0, 0.5, 0.0694], ["N", 0.1667, 0.8333, 0.0694], ["N", 0.0, 0.0, 0.0694], ["N", 0.1667, 0.3333, 0.0694], ["N", 0.3333, 0.6667, 0.0694], ["N", 0.3333, 0.1667, 0.0694], ["N", 0.5, 0.5, 0.0694], ["N", 0.6667, 0.8333, 0.0694], ["N", 0.5, 0.0, 0.0694], ["N", 0.6667, 0.3333, 0.0694], ["N", 0.8333, 0.6667, 0.0694], ["N", 0.8333, 0.1667, 0.0694], ["Ga", 0.0, 0.5, 0.1113], ["Ga", 0.1667, 0.8333, 0.1113], ["Ga", 0.0, 0.0, 0.1113], ["Ga", 0.1667, 0.3333, 0.1113], ["Ga", 0.3333, 0.6667, 0.1113], ["Ga", 0.3333, 0.1667, 0.1113], ["Ga", 0.5, 0.5, 0.1113], ["Ga", 0.6667, 0.8333, 0.1113], ["Ga", 0.5, 0.0, 0.1113], ["Ga", 0.6667, 0.3333, 0.1113], ["Ga", 0.8333, 0.6667, 0.1113], ["Ga", 0.8333, 0.1667, 0.1113], ["N", 0.1667, 0.6667, 0.125], ["N", 0.3333, 1.0, 0.125], ["N", 0.1667, 0.1667, 0.125], ["N", 0.3333, 0.5, 0.125], ["N", 0.5, 0.8333, 0.125], ["N", 0.5, 0.3333, 0.125], ["N", 0.6667, 0.6667, 0.125], ["N", 0.8333, 1.0, 0.125], ["N", 0.6667, 0.1667, 0.125], ["N", 0.8333, 0.5, 0.125], ["N", 0.0, 0.8333, 0.125], ["N", 1.0, 0.3333, 0.125], ["Ga", 0.1667, 0.6667, 0.167], ["Ga", 0.3333, 1.0, 0.167], ["Ga", 0.1667, 0.1667, 0.167], ["Ga", 0.3333, 0.5, 0.167], ["Ga", 0.5, 0.8333, 0.167], ["Ga", 0.5, 0.3333, 0.167], ["Ga", 0.6667, 0.6667, 0.167], ["Ga", 0.8333, 1.0, 0.167], ["Ga", 0.6667, 0.1667, 0.167], ["Ga", 0.8333, 0.5, 0.167], ["Ga", 0.0, 0.8333, 0.167], ["Ga", 1.0, 0.3333, 0.167], ["N", 0.0, 0.5, 0.1807], ["N", 0.1667, 0.8333, 0.1807], ["N", 0.0, 0.0, 0.1807], ["N", 0.1667, 0.3333, 0.1807], ["N", 0.3333, 0.6667, 0.1807], ["N", 0.3333, 0.1667, 0.1807], ["N", 0.5, 0.5, 0.1807], ["N", 0.6667, 0.8333, 0.1807], ["N", 0.5, 0.0, 0.1807], ["N", 0.6667, 0.3333, 0.1807], ["N", 0.8333, 0.6667, 0.1807], ["N", 0.8333, 0.1667, 0.1807], ["Ga", 0.0, 0.5, 0.2226], ["Ga", 0.1667, 0.8333, 0.2226], ["Ga", 0.0, 0.0, 0.2226], ["Ga", 0.1667, 0.3333, 0.2226], ["Ga", 0.3333, 0.6667, 0.2226], ["Ga", 0.3333, 0.1667, 0.2226], ["Ga", 0.5, 0.5, 0.2226], ["Ga", 0.6667, 0.8333, 0.2226], ["Ga", 0.5, 0.0, 0.2226], ["Ga", 0.6667, 0.3333, 0.2226], ["Ga", 0.8333, 0.6667, 0.2226], ["Ga", 0.8333, 0.1667, 0.2226], ["N", 0.1667, 0.6667, 0.2363], ["N", 0.3333, 1.0, 0.2363], ["N", 0.1667, 0.1667, 0.2363], ["N", 0.3333, 0.5, 0.2363], ["N", 0.5, 0.8333, 0.2363], ["N", 0.5, 0.3333, 0.2363], ["N", 0.6667, 0.6667, 0.2363], ["N", 0.8333, 1.0, 0.2363], ["N", 0.6667, 0.1667, 0.2363], ["N", 0.8333, 0.5, 0.2363], ["N", 0.0, 0.8333, 0.2363], ["N", 1.0, 0.3333, 0.2363], ["H", 0.3333, 1.0, 0.2582], ["H", 0.1667, 0.1667, 0.2582], ["H", 0.3333, 0.5, 0.2582], ["H", 0.5, 0.8333, 0.2582], ["H", 0.6667, 0.6667, 0.2582], ["H", 0.6667, 0.1667, 0.2582], ["H", 0.8333, 0.5, 0.2582], ["H", 0.0, 0.8333, 0.2582], ["H", 1.0, 0.3333, 0.2582], ["O", 0.8285, 0.6609, 0.6411], ["O", 0.8218, 0.513, 0.6915], ["O", 0.9846, 0.667, 0.9118], ["O", 0.9798, 0.0534, 0.8085], ["O", 0.9841, 0.8128, 0.6896], ["O", 0.6468, 0.146, 0.6911], ["O", 0.5151, 0.8411, 0.697], ["O", 0.54, 0.2103, 0.9115], ["O", 0.6842, 0.0243, 0.9128], ["Sc", 0.1749, 0.3626, 0.8734], ["Sc", 0.005, 0.3407, 0.9376], ["O", 0.1946, 0.0317, 0.7437], ["Sc", 0.5101, 0.0077, 0.7226], ["O", 0.2962, 0.7984, 0.9042], ["O", 0.6931, 0.8376, 0.9609], ["Sc", 0.6836, 0.3485, 0.881], ["O", 0.3357, 0.546, 0.697], ["Sc", 0.5619, 0.1216, 0.8335], ["Sc", 0.4962, 0.6668, 0.6693], ["O", 0.0038, 0.5128, 0.64], ["O", 0.1788, 0.2417, 0.7736], ["O", 0.1206, 0.8986, 0.7906], ["Sc", 0.9272, 0.4226, 0.8334], ["Sc", 0.1203, 0.6282, 0.8864], ["Sc", 0.3418, 0.2157, 0.8359], ["O", 0.9933, 0.1721, 0.9132], ["O", 0.8564, 0.5213, 0.8626], ["O", 0.6855, 0.5134, 0.9099], ["O", 0.3371, 0.1982, 0.9596], ["Sc", 0.8411, 0.5042, 0.9389], ["O", 0.7551, 0.9598, 0.8649], ["Sc", 0.098, 0.2663, 0.8093], ["O", 0.9671, 0.6493, 0.7427], ["Y", 0.1416, 0.8331, 0.7229], ["Sc", 0.0372, 0.7672, 0.8224], ["O", 0.5123, 0.6871, 0.9098], ["O", 0.9283, 0.1123, 0.748], ["O", 0.8314, 0.3304, 0.914], ["Sc", 0.8503, 0.6778, 0.882], ["O", 0.8339, 0.1641, 0.9606], ["O", 0.1712, 0.5291, 0.7483], ["O", 0.3299, 0.8545, 0.7441], ["Sc", 0.6587, 0.9985, 0.6639], ["O", 0.3257, 0.1377, 0.6392], ["O", 0.9696, 0.3365, 0.7964], ["Sc", 0.3082, 0.6787, 0.7208], ["O", 0.3222, 0.343, 0.9109], ["O", 0.8357, 0.6659, 0.9605], ["O", 0.8436, 0.8258, 0.9134], ["Sc", 0.8183, 0.3332, 0.7029], ["O", 0.5155, 0.5233, 0.6426], ["Sc", 0.8354, 0.9981, 0.9368], ["O", 0.9737, 0.5795, 0.8056], ["O", 0.8264, 0.1432, 0.6413], ["Sc", 0.0347, 0.0127, 0.7692], ["O", 0.4972, 0.0028, 0.9611], ["Sc", 0.341, 0.5265, 0.9326], ["Sc", 0.7732, 0.9425, 0.7284], ["Sc", 0.3287, 0.8316, 0.9449], ["O", 0.0028, 0.9896, 0.6417], ["O", 0.6544, 0.007, 0.7467], ["O", 0.6632, 0.3405, 0.9604], ["O", 0.3956, 0.1058, 0.8103], ["Sc", 0.2758, 0.9542, 0.8786], ["O", 0.2674, 0.3508, 0.8374], ["Sc", 0.3454, 0.1866, 0.7163], ["O", 0.7583, 0.2481, 0.8558], ["O", 0.3326, 0.6666, 0.9612], ["O", 0.1758, 0.2027, 0.7012], ["O", 0.9966, 0.3321, 0.6945], ["Sc", 0.6422, 0.4807, 0.6664], ["O", 0.0087, 0.0063, 0.9594], ["Sc", 0.4918, 0.3357, 0.9334], ["O", 0.1691, 0.3405, 0.9593], ["Sc", 0.327, 0.0131, 0.773], ["O", 0.9834, 0.4831, 0.9618], ["O", 0.1634, 0.826, 0.9629], ["O", 0.5083, 0.3165, 0.6905], ["Y", 0.119, 0.3134, 0.7338], ["O", 0.1851, 0.0559, 0.8558], ["Sc", 0.9578, 0.9971, 0.8486], ["O", 0.1417, 0.8195, 0.6399], ["Sc", 0.0219, 0.8411, 0.9369], ["O", 0.5231, 0.2739, 0.8542], ["Sc", 0.564, 0.8725, 0.8845], ["O", 0.8455, 0.3402, 0.7449], ["O", 0.1595, 0.6747, 0.6938], ["Sc", 0.9899, 0.6519, 0.6638], ["O", 0.0044, 0.2059, 0.8556], ["Sc", 0.7948, 0.1719, 0.7711], ["O", 0.6453, 0.3337, 0.6405], ["O", 0.4668, 0.1429, 0.7437], ["Sc", 0.826, 0.8245, 0.6632], ["Sc", 0.6533, 0.1629, 0.9378], ["O", 0.1734, 0.9941, 0.9139], ["O", 0.515, 0.0134, 0.6402], ["Sc", 0.8266, 0.6722, 0.7204], ["Sc", 0.6655, 0.6789, 0.9343], ["O", 0.8228, 0.9823, 0.6874], ["O", 0.8596, 0.8369, 0.7451], ["O", 0.1016, 0.4853, 0.856], ["O", 0.1461, 0.7781, 0.8582], ["Sc", 0.1735, 0.9847, 0.6606], ["O", 0.1511, 0.3311, 0.6395], ["O", 0.4719, 0.9677, 0.8639], ["O", 0.3523, 0.6601, 0.641], ["O", 0.6668, 0.122, 0.8016], ["O", 0.1648, 0.4836, 0.9099], ["Sc", 0.835, 0.1538, 0.8806], ["Sc", 0.1755, 0.1662, 0.9325], ["Y", 0.0097, 0.1694, 0.668], ["O", 0.5035, 0.5116, 0.9579], ["O", 0.6811, 0.6705, 0.6909], ["O", 0.663, 0.8295, 0.6421], ["Sc", 0.9969, 0.5124, 0.7661], ["Sc", 0.4984, 0.166, 0.6625], ["O", 0.8986, 0.7937, 0.8467], ["Y", 0.1704, 0.5057, 0.6646], ["O", 0.3193, 0.0213, 0.6919]]}, "definitions": "The barrier for holes is the channel's valence edge less the insulator's, and that for electrons is the insulator's conduction edge less the channel's. By our own rule, the glass's valence edge passes over one filled level for every 20 anions, which in oxides usually puts it 0.2 to 0.7 eV under the highest, and with nitrogen can put it further. Its conduction edge passes over up to as many empty levels that are spread over fewer than ten atoms.", "run_times": ["r²SCAN and HSE06 on the channel's crystal (4 atoms): 11 s on 16 vCPUs (Intel Xeon).", "melt, quench and vibrations of the glass with PET-MAD, 6 runs (105 atoms): 2,386 to 2,603 s each on 4 vCPUs (AMD EPYC).", "r²SCAN relaxation of the glass in the DFT code, 6 runs (105 atoms): 114 to 541 s each on 16 vCPUs (AMD EPYC, Intel Xeon).", "levels of the glass in the DFT code, once with HSE06 and twice with dielectric-dependent PBE0, 6 runs (105 atoms): 215 to 831 s each on 16 vCPUs (AMD EPYC, Intel Xeon).", "melt and quench of the insulator on the channel with PET-MAD, 10 runs (287 atoms): 735 to 1,824 s each on 16 vCPUs (AMD EPYC, Intel Xeon).", "r²SCAN relaxation of the stack in the DFT code, 10 runs (377 atoms): 282 to 968 s each on 16 vCPUs (AMD EPYC, Intel Xeon)."]}